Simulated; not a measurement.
{"material": "amorphous Al₄₃Hf₂₆La₁₇Sc₁₄ oxide", "family": "amorphous high-κ oxides", "design": {"base": "Al", "second": "Hf", "second_percent": 26, "third": "Sc", "third_percent": 14, "fourth": "La", "fourth_percent": 17, "nitrogen": 0}, "nominal_atomic_percent": {"Al": 16.35, "Hf": 9.89, "La": 6.46, "O": 61.98, "Sc": 5.32}, "method": "One cell of this glass, which learned potentials quenched from the melt and DFT then relaxed. One cell's values scatter about the glass's. Springs kept the hot anions from pairing. So fast a quench leaves more disorder than a real glass has, and the composition may really crystallise or unmix. VASP then calculated the cells in r²SCAN+rVV10 at one k-point, without spin. A cell counts as relaxed if no force is over 0.15 eV/Å. A learned potential proposes how the ions follow a strain or a field, and directions in which it slides are pinned. That can leave one cell's modulus a fifth too high. The moduli are Voigt's averages, an upper bound. Neighbours are counted within 1.32 times the cation's usual distance to its three nearest anions, and their means are over the cations. The mean bond length averages each kind of bond's median. The formation energy is from the elements' crystals and molecules, whose runs had their own cutoff and k-meshes, with no correction. The electrons' responses are plain r²SCAN's. The spectrum is of independent electrons on a finer mesh, with the empty bands raised by HSE06's shift. Tauc's line is fitted where α is 30,000 to 200,000 per cm, and no gap is given where it ends well below the cells' lowest transitions. The index is at 633 nm, from ε∞ in a finite field, with that spectrum's dispersion.", "check_against_measurements": {"summary": "Against measurements on dense films and bulk glasses of oxides and oxynitrides, this method's mean error, and its root-mean-square error in a change, were: density 1% low and 5% (45 cases); Young's modulus 18% low and 21% (29 cases); index 1% high and 3% (34 cases); dielectric constant κ 3% low and 37% (76 cases); Tauc gap 13% low and 23% (31 cases, and 1 with no value). Over amorphous materials of all sorts, they were 1% high and 2% for 50 bond lengths, and 1% high and 13% for 53 coordination numbers. No formation energy or thermal conductivity was compared.", "properties": {"density": {"bar": "met", "least_change_taken_as_resolved": "12%"}, "Young's modulus": {"bar": "missed, with an error in a change of 21% (23% among films), against a bar of 11% and 64% for predicting no change", "least_change_taken_as_resolved": "26%"}, "refractive index": {"bar": "missed, with an error in a change of 4.1% among films, against a bar of 3.5% and 19% for predicting no change", "least_change_taken_as_resolved": "7%"}, "dielectric constant κ": {"bar": "missed, with an error in a change of 37% (45% among films), against a bar of 15% and 90% for predicting no change", "least_change_taken_as_resolved": "57%"}, "Tauc gap": {"bar": "missed, with an error in a change of 23%, against a bar of 9% and 39% for predicting no change", "least_change_taken_as_resolved": "26%"}, "mean bond length": {"bar": "missed, with an error in a change of 2.7% among films, against a bar of 2% and 22% for predicting no change", "least_change_taken_as_resolved": "4%"}, "mean coordination number": {"bar": "missed, with an error in a change of 13% (15% among films), against a bar of 10% and 69% for predicting no change", "least_change_taken_as_resolved": "17%"}}}, "atoms_in_the_cell": {"Al": 16, "Hf": 10, "La": 7, "O": 62, "Sc": 5}, "density_g_per_cm3": 5.882, "youngs_modulus_gpa": 139.149, "mean_coordination": 5.789, "mean_bond_length_angstrom": 2.1, "formation_energy_ev_per_atom": -3.552, "static_dielectric_constant": 16.281, "refractive_index": 1.939, "tauc_gap_ev": 5.627, "bulk_modulus_gpa": 126.306, "shear_modulus_gpa": 52.853, "electronic_dielectric_constant": 3.669, "hse06_gap_between_levels_at_gamma_ev": 5.174, "failures": [], "structure_from_the_learned_potential": {"cubic_cell_side_angstrom": 10.77, "positions_angstrom": {"Al": [[6.744, 4.86, 3.055], [7.179, 0.337, 10.654], [2.552, 7.713, 3.648], [5.38, 10.504, 2.483], [4.251, 10.165, 10.318], [6.152, 8.192, 3.916], [9.111, 8.793, 10.698], [3.705, 9.761, 5.035], [8.715, 3.164, 1.208], [10.578, 8.379, 7.969], [4.838, 2.824, 1.807], [7.824, 1.344, 7.638], [0.516, 9.804, 5.629], [0.227, 4.208, 9.894], [0.353, 9.343, 2.46], [6.329, 2.873, 10.042]], "Hf": [[0.222, 2.394, 7.167], [2.809, 8.685, 7.91], [10.265, 1.725, 4.185], [4.939, 1.039, 7.647], [8.029, 4.322, 5.749], [6.448, 1.557, 4.728], [4.766, 6.297, 5.553], [3.224, 4.968, 2.986], [5.03, 5.444, 8.482], [8.295, 10.052, 3.091]], "La": [[1.936, 6.701, 0.07], [9.62, 6.369, 2.207], [0.307, 0.344, 9.946], [8.502, 5.919, 9.122], [5.678, 6.922, 0.823], [6.491, 8.737, 7.847], [0.941, 5.603, 6.336]], "O": [[9.796, 3.21, 5.547], [8.764, 8.049, 8.0], [4.283, 0.101, 1.099], [9.11, 5.75, 6.725], [6.732, 0.17, 6.845], [3.807, 10.613, 3.549], [1.884, 4.208, 10.413], [2.577, 6.235, 4.625], [5.944, 9.91, 9.952], [9.591, 9.185, 1.611], [6.311, 6.879, 9.166], [8.374, 0.984, 4.214], [1.451, 10.028, 1.36], [6.24, 5.264, 6.597], [4.363, 7.455, 7.375], [8.098, 8.185, 3.679], [8.19, 7.356, 0.325], [9.745, 2.872, 2.579], [6.569, 7.793, 5.699], [10.654, 4.223, 8.191], [1.34, 7.222, 8.031], [10.451, 5.748, 10.616], [10.389, 10.185, 3.855], [4.322, 4.443, 4.622], [5.611, 1.647, 2.859], [3.329, 6.843, 2.125], [3.273, 8.746, 9.826], [6.632, 1.467, 8.999], [4.802, 2.671, 0.061], [2.038, 9.106, 4.969], [1.16, 1.674, 3.145], [3.535, 5.237, 7.012], [6.974, 3.504, 4.156], [9.477, 1.369, 8.071], [5.613, 8.669, 2.234], [1.829, 1.636, 0.436], [1.664, 3.418, 6.058], [10.636, 8.614, 9.802], [10.11, 3.036, 0.083], [1.248, 4.956, 2.394], [5.952, 6.368, 3.627], [4.304, 8.155, 4.512], [1.43, 1.909, 8.614], [7.128, 10.638, 1.598], [3.15, 3.02, 2.28], [8.503, 5.652, 4.209], [4.347, 2.958, 8.119], [3.67, 0.538, 9.124], [0.382, 0.819, 5.827], [10.352, 8.309, 6.024], [7.301, 2.568, 6.503], [8.652, 10.374, 10.082], [0.901, 7.748, 2.858], [1.0, 9.733, 7.584], [4.011, 5.914, 10.112], [7.483, 2.177, 0.432], [4.66, 1.679, 5.753], [6.368, 10.195, 4.087], [3.992, 10.055, 6.769], [7.913, 4.724, 1.641], [6.635, 4.375, 9.317], [5.25, 4.537, 2.04]], "Sc": [[2.594, 0.682, 2.128], [8.58, 7.354, 5.582], [3.609, 3.42, 6.173], [0.985, 3.098, 1.669], [2.966, 2.552, 9.803]]}}, "structure_relaxed_by_dft": {"cubic_cell_side_angstrom": 10.754, "positions_angstrom": {"Al": [[6.79, 4.883, 3.101], [7.162, 0.332, 10.623], [2.549, 7.721, 3.644], [5.383, 10.487, 2.464], [4.22, 10.153, 10.303], [6.131, 8.188, 3.909], [9.112, 8.783, 10.67], [3.699, 9.769, 5.038], [8.699, 3.172, 1.192], [10.571, 8.362, 7.946], [4.855, 2.834, 1.821], [7.822, 1.318, 7.64], [0.507, 9.806, 5.614], [0.236, 4.207, 9.877], [0.362, 9.332, 2.459], [6.329, 2.867, 10.028]], "Hf": [[0.213, 2.405, 7.157], [2.805, 8.66, 7.883], [10.238, 1.74, 4.177], [4.941, 1.032, 7.656], [7.981, 4.296, 5.75], [6.438, 1.533, 4.723], [4.737, 6.291, 5.542], [3.243, 4.966, 2.98], [5.006, 5.407, 8.465], [8.291, 10.026, 3.072]], "La": [[1.939, 6.722, 0.095], [9.613, 6.351, 2.183], [0.333, 0.344, 9.913], [8.49, 5.898, 9.107], [5.687, 6.875, 0.83], [6.486, 8.71, 7.855], [0.932, 5.585, 6.305]], "O": [[9.779, 3.224, 5.538], [8.763, 8.024, 8.005], [4.286, 0.117, 1.092], [9.092, 5.738, 6.664], [6.731, 0.15, 6.844], [3.815, 10.608, 3.55], [1.881, 4.205, 10.424], [2.603, 6.248, 4.628], [5.911, 9.909, 9.91], [9.592, 9.198, 1.593], [6.299, 6.845, 9.16], [8.359, 0.982, 4.188], [1.486, 9.994, 1.37], [6.212, 5.248, 6.588], [4.351, 7.423, 7.372], [8.088, 8.145, 3.651], [8.185, 7.353, 0.327], [9.727, 2.886, 2.567], [6.567, 7.797, 5.696], [10.63, 4.239, 8.177], [1.326, 7.202, 7.987], [10.434, 5.739, 10.618], [10.375, 10.176, 3.845], [4.289, 4.412, 4.626], [5.606, 1.634, 2.858], [3.323, 6.851, 2.122], [3.24, 8.74, 9.804], [6.629, 1.458, 8.993], [4.812, 2.687, 0.076], [2.031, 9.108, 4.952], [1.156, 1.677, 3.14], [3.503, 5.213, 7.006], [6.932, 3.479, 4.166], [9.475, 1.367, 8.072], [5.606, 8.649, 2.22], [1.832, 1.633, 0.438], [1.646, 3.41, 6.026], [10.648, 8.596, 9.787], [10.095, 3.037, 0.071], [1.248, 4.955, 2.419], [5.896, 6.358, 3.654], [4.296, 8.165, 4.518], [1.443, 1.942, 8.598], [7.121, 10.619, 1.582], [3.156, 3.025, 2.267], [8.392, 5.602, 4.158], [4.363, 2.97, 8.13], [3.647, 0.551, 9.117], [0.366, 0.826, 5.826], [10.321, 8.314, 6.008], [7.293, 2.546, 6.515], [8.637, 10.353, 10.046], [0.891, 7.726, 2.859], [1.007, 9.721, 7.562], [4.0, 5.89, 10.107], [7.479, 2.166, 0.431], [4.656, 1.658, 5.762], [6.37, 10.156, 4.072], [3.991, 10.029, 6.777], [7.893, 4.73, 1.614], [6.649, 4.357, 9.281], [5.269, 4.544, 2.067]], "Sc": [[2.6, 0.694, 2.137], [8.548, 7.342, 5.551], [3.593, 3.393, 6.172], [0.986, 3.109, 1.665], [2.975, 2.564, 9.807]]}}, "run_times": ["melt and quench on the learned potential PET-MAD-S 1.6 (with VASP's single points, to correct its pressure), 6 runs (97 to 100 atoms): 4,171 to 9,650 s each on 4 vCPUs (AMD EPYC, Intel Xeon).", "r²SCAN+rVV10 relaxation in VASP, 6 runs (97 to 100 atoms): 288 to 679 s each on 16 vCPUs (AMD EPYC, Intel Xeon).", "r²SCAN response to a field in VASP, 4 runs (100 atoms): 1,803 to 3,723 s each on 16 vCPUs (AMD EPYC, Intel Xeon).", "r²SCAN response to a field in VASP (again, by damped steps, as the Born charges had missed their sum rule) (100 atoms): 3,499 s on 16 vCPUs (AMD EPYC).", "r²SCAN+rVV10 force constants in VASP, 4 runs (100 atoms): 659 to 1,227 s each on 16 vCPUs (AMD EPYC, Intel Xeon).", "r²SCAN+rVV10 elastic constants in VASP, 6 runs (97 to 100 atoms): 1,225 to 2,346 s each on 16 vCPUs (AMD EPYC, Intel Xeon).", "HSE06 levels in VASP, 4 runs (100 atoms): 306 to 468 s each on 16 vCPUs (AMD EPYC).", "r²SCAN optical spectrum in VASP, 4 runs (100 atoms): 698 to 942 s each on 16 vCPUs (AMD EPYC, Intel Xeon)."]}